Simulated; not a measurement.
{"series": "Loss of NCMe from MCl4(NCMe) as a neutral molecule, in the gas", "what_changes": "the central atom, M", "about": "These values are gathered from the members' own records, and the series may have further members that aren't given here. A pair of members is compared in the methods that have both. The methods disagree on it if two put it in opposite orders, each by more than any stated margin, and it's otherwise too close to tell if one is within that margin. Signs are counted likewise. A percentage is null where the mean size is within the margin. Agreement between methods doesn't show that they're right.", "quantities": [{"quantity": "the reaction's enthalpy at 298 K, in kJ/mol", "methods_and_checks": ["Single points, in Gaussian bases, on PBE0-D3(BJ) structures, with shared vibrational and spin–orbit terms. CCSD(T) is in a triple-zeta basis, with MP2's correction to quadruple zeta. A member may never have been made. The check that follows covers only the members that are marked as within it. On 25 measured binding enthalpies of neutral ligands (mostly CO on transition metals, and amines and ethers on group 13), ωB97M-V is off by a mean of 13 kJ/mol (12%), and misses the marks that were set beforehand."], "members": [{"member": "TiCl4(NCMe)", "ωB97M-V": 32.5, "PBE0-D3(BJ)": 35.0, "r²SCAN-D4": 34.6, "ωB97M(2)": 34.1, "CCSD(T)": 34.1}, {"member": "ZrCl4(NCMe)", "ωB97M-V": 67.4, "PBE0-D3(BJ)": 65.6, "r²SCAN-D4": 65.7, "ωB97M(2)": 68.1, "CCSD(T)": 66.3}, {"member": "HfCl4(NCMe)", "ωB97M-V": 68.0, "PBE0-D3(BJ)": 66.7, "r²SCAN-D4": 66.7, "ωB97M(2)": 69.7, "CCSD(T)": 67.2}, {"member": "SiCl4(NCMe)", "note": "In the lowest form found, NCMe is only loosely held, over 1.3 times the sum of the covalent radii from the centre.", "ωB97M-V": 7.0, "PBE0-D3(BJ)": 7.3, "r²SCAN-D4": 6.3, "ωB97M(2)": 6.1, "CCSD(T)": 6.3}, {"member": "GeCl4(NCMe)", "note": "In the lowest form found, NCMe is only loosely held, over 1.3 times the sum of the covalent radii from the centre.", "ωB97M-V": 8.1, "PBE0-D3(BJ)": 8.1, "r²SCAN-D4": 7.1, "ωB97M(2)": 7.1, "CCSD(T)": 7.5}, {"member": "SnCl4(NCMe)", "ωB97M-V": 25.7, "PBE0-D3(BJ)": 24.5, "r²SCAN-D4": 26.6, "ωB97M(2)": 24.9, "CCSD(T)": 22.4}], "agreement": {"margin": 4.0, "all methods": {"on_each_member's_sign": {"agree": 6, "disagree": 0}, "on_each_pair's_order": {"agree": 13, "disagree": 0, "too_close_to_tell": 2}}, "PBE0-D3(BJ) against ωB97M-V": {"on_each_member's_sign": {"agree": 6, "disagree": 0}, "on_each_pair's_order": {"agree": 13, "disagree": 0, "too_close_to_tell": 2}, "mean_difference": -0.25, "mean_absolute_difference_as_percent_of_the_mean_size": 3.4, "mean_absolute_difference_in_changes_between_members_as_percent_of_their_mean_size": 5.6}, "r²SCAN-D4 against ωB97M-V": {"on_each_member's_sign": {"agree": 6, "disagree": 0}, "on_each_pair's_order": {"agree": 13, "disagree": 0, "too_close_to_tell": 2}, "mean_difference": -0.283, "mean_absolute_difference_as_percent_of_the_mean_size": 3.7, "mean_absolute_difference_in_changes_between_members_as_percent_of_their_mean_size": 5.3}, "ωB97M(2) against ωB97M-V": {"on_each_member's_sign": {"agree": 6, "disagree": 0}, "on_each_pair's_order": {"agree": 13, "disagree": 0, "too_close_to_tell": 2}, "mean_difference": 0.217, "mean_absolute_difference_as_percent_of_the_mean_size": 3.2, "mean_absolute_difference_in_changes_between_members_as_percent_of_their_mean_size": 4.6}, "CCSD(T) against ωB97M-V": {"on_each_member's_sign": {"agree": 6, "disagree": 0}, "on_each_pair's_order": {"agree": 13, "disagree": 0, "too_close_to_tell": 2}, "mean_difference": -0.817, "mean_absolute_difference_as_percent_of_the_mean_size": 3.9, "mean_absolute_difference_in_changes_between_members_as_percent_of_their_mean_size": 5.3}}}, {"quantity": "the length of the bond that breaks, in Å", "methods_and_checks": ["Relaxed in PBE0-D3(BJ), in the DFT code. On 33 measured gas-phase bond lengths, PBE0-D3(BJ) is off by a mean of 0.009 Å (0.5%), and passes the marks that were set beforehand."], "members": [{"member": "TiCl4(NCMe)", "PBE0-D3(BJ)": 2.267}, {"member": "ZrCl4(NCMe)", "PBE0-D3(BJ)": 2.394}, {"member": "HfCl4(NCMe)", "PBE0-D3(BJ)": 2.36}, {"member": "SnCl4(NCMe)", "PBE0-D3(BJ)": 2.517}]}]}